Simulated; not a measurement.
{"material": "amorphous Sc₀.₇Tm₀.₃O₁.₅ on 4H-SiC", "family": "amorphous insulators on GaN and silicon carbide", "design": {"channel": "4H-SiC", "host": "Sc", "guest": "Tm", "share": 0.3, "nitrogen": 0}, "what": "one periodic stack of amorphous Sc₀.₇Tm₀.₃O₁.₅ and 4H-SiC(0001), with two interfaces", "formula": "Sc28Tm12C120H24O72Si120", "method": "Quenched from the melt with the learned potential PET-MAD, and partly relaxed in r²SCAN (our DFT code) with the channel's inner planes held. The barriers use this stack's line-up, HSE06 edges for the channel, and dielectric-dependent PBE0 edges for the vibrating glass. The channel is two mirrored halves, whose backs are capped with hydrogen and face each other across a gap.", "check_against_measurements": {"summary": "Barriers for holes were compared with 18 photoemission values from three groups, mostly of simple oxides on GaN. A change of insulator within one group's values was 0.63 eV off, against 1.03 eV for predicting no change, but among the metal oxides alone it was hardly better than predicting no change. Barriers for electrons failed the same check (1.6 eV off, no better than no change), and oxynitrides, the interface's own dipole and the other properties are unchecked.", "properties": {"barrier for holes": {"bar": "missed, with an error in a change of 0.63 eV, where 0.5 was allowed and predicting no change gives 1.03", "least_change_taken_as_resolved": "0.65 eV"}}, "failed": {"barrier for electrons": "an error in a change of 1.63 eV, against a bar of 0.50 and 1.60 for predicting no change"}}, "known_limit": "Against 12 measured cases on GaN and SiC, ten of this method's conduction edges were within about 0.8 eV, as often high as low. MgO's was about 3 eV too low, and that of an oxide of Al and Ti 1.5 eV too high. So a change in the barrier for electrons between insulators was no better than predicting none. Where our DFT code holds a lanthanide's 4f shell in the core, it uses pslibrary's PAW files with an added f projector. That projector was set by agreement with VASP, so a repeat in VASP isn't wholly independent.", "caveats": ["The learned potential treated Tm as Lu. DFT has Tm with its 4f shell in the core, so the edges leave out any 4f levels.", "By our own rule, a cell is partly crystallised if its cations' strongest Bragg peak is over half a perfect crystal's. Glassy ones have 0.15 to 0.4 of it, and some lie between.", "The hybrid's gaps of these glasses can miss those of real films by about 2 eV either way. Silica's is 9.9 eV against a measured 8.9 (Afanas'ev and Stesmans, 2000), and MgO's barriers on GaN are 2.3 eV for holes and 0.1 for electrons, against a measured 1.2 and 2.8 (Supardan and colleagues, 2019)."], "quench_ps": 13.8, "partly_crystallised": false, "strongest_bragg_peak_of_the_cations": 0.313, "barriers_ev": {"electrons": 0.638, "holes": 2.121}, "r2scan_gap_at_one_k_point_ev": 2.313, "largest_force_left_ev_angstrom": 0.096, "structure_from_learned_potential": {"lattice_angstrom": [[9.228, 5.328, 0.0], [-9.228, 5.328, 0.0], [0.0, 0.0, 46.689]], "sites_fractional": [["Si", 0.0001, 0.4994, 0.5882], ["Si", 0.172, 0.8366, 0.5851], ["Si", 0.9981, 0.9994, 0.5866], ["Si", 0.1671, 0.3387, 0.5872], ["Si", 0.3357, 0.6722, 0.5872], ["Si", 0.3333, 0.1692, 0.5862], ["Si", 0.501, 0.5032, 0.5876], ["Si", 0.6678, 0.8363, 0.5865], ["Si", 0.5024, 0.0038, 0.5863], ["Si", 0.6651, 0.3349, 0.5861], ["Si", 0.8371, 0.6698, 0.5875], ["Si", 0.8355, 0.1708, 0.5876], ["C", 0.1668, 0.6656, 0.5736], ["C", 0.3366, 0.005, 0.5726], ["C", 0.1652, 0.169, 0.574], ["C", 0.3353, 0.5036, 0.5741], ["C", 0.5016, 0.8357, 0.5731], ["C", 0.4996, 0.3368, 0.5733], ["C", 0.6688, 0.6684, 0.5743], ["C", 0.8335, 0.0025, 0.5735], ["C", 0.6693, 0.1705, 0.5735], ["C", 0.8347, 0.5023, 0.5741], ["C", 0.0012, 0.8347, 0.5734], ["C", 0.0011, 0.3357, 0.5737], ["Si", 0.1664, 0.6657, 0.5331], ["Si", 0.3341, 0.0011, 0.5327], ["Si", 0.1661, 0.1671, 0.5332], ["Si", 0.3336, 0.5006, 0.5333], ["Si", 0.5001, 0.8336, 0.5329], ["Si", 0.4998, 0.334, 0.5329], ["Si", 0.667, 0.6667, 0.5333], ["Si", 0.8332, 0.0006, 0.5331], ["Si", 0.6673, 0.1673, 0.5331], ["Si", 0.8339, 0.5006, 0.5333], ["Si", 0.9997, 0.8333, 0.533], ["Si", 0.0001, 0.3338, 0.5332], ["C", 0.1667, 0.5, 0.5197], ["C", 0.3333, 0.8333, 0.5197], ["C", 0.1667, 1.0, 0.5197], ["C", 0.3333, 0.3333, 0.5197], ["C", 0.5, 0.6667, 0.5197], ["C", 0.5, 0.1667, 0.5197], ["C", 0.6667, 0.5, 0.5197], ["C", 0.8333, 0.8333, 0.5197], ["C", 0.6667, 1.0, 0.5197], ["C", 0.8333, 0.3333, 0.5197], ["C", 0.0, 0.6667, 0.5197], ["C", 0.0, 0.1667, 0.5197], ["Si", 0.1667, 0.5, 0.4791], ["Si", 0.3333, 0.8333, 0.4791], ["Si", 0.1667, 1.0, 0.4791], ["Si", 0.3333, 0.3333, 0.4791], ["Si", 0.5, 0.6667, 0.4791], ["Si", 0.5, 0.1667, 0.4791], ["Si", 0.6667, 0.5, 0.4791], ["Si", 0.8333, 0.8333, 0.4791], ["Si", 0.6667, 1.0, 0.4791], ["Si", 0.8333, 0.3333, 0.4791], ["Si", 0.0, 0.6667, 0.4791], ["Si", 0.0, 0.1667, 0.4791], ["C", 0.1667, 0.6667, 0.4656], ["C", 0.3333, 0.0, 0.4656], ["C", 0.1667, 0.1667, 0.4656], ["C", 0.3333, 0.5, 0.4656], ["C", 0.5, 0.8333, 0.4656], ["C", 0.5, 0.3333, 0.4656], ["C", 0.6667, 0.6667, 0.4656], ["C", 0.8333, 0.0, 0.4656], ["C", 0.6667, 0.1667, 0.4656], ["C", 0.8333, 0.5, 0.4656], ["C", 0.0, 0.8333, 0.4656], ["C", 0.0, 0.3333, 0.4656], ["Si", 0.1667, 0.6667, 0.4252], ["Si", 0.3333, 0.0, 0.4252], ["Si", 0.1667, 0.1667, 0.4252], ["Si", 0.3333, 0.5, 0.4252], ["Si", 0.5, 0.8333, 0.4252], ["Si", 0.5, 0.3333, 0.4252], ["Si", 0.6667, 0.6667, 0.4252], ["Si", 0.8333, 0.0, 0.4252], ["Si", 0.6667, 0.1667, 0.4252], ["Si", 0.8333, 0.5, 0.4252], ["Si", 0.0, 0.8333, 0.4252], ["Si", 0.0, 0.3333, 0.4252], ["C", 1.0, 0.5, 0.4118], ["C", 0.1667, 0.8333, 0.4118], ["C", 0.0, 0.0, 0.4118], ["C", 0.1667, 0.3333, 0.4118], ["C", 0.3333, 0.6667, 0.4118], ["C", 0.3333, 0.1667, 0.4118], ["C", 0.5, 0.5, 0.4118], ["C", 0.6667, 0.8333, 0.4118], ["C", 0.5, 1.0, 0.4118], ["C", 0.6667, 0.3333, 0.4118], ["C", 0.8333, 0.6667, 0.4118], ["C", 0.8333, 0.1667, 0.4118], ["Si", 1.0, 0.5, 0.3712], ["Si", 0.1667, 0.8333, 0.3712], ["Si", 0.0, 0.0, 0.3712], ["Si", 0.1667, 0.3333, 0.3712], ["Si", 0.3333, 0.6667, 0.3712], ["Si", 0.3333, 0.1667, 0.3712], ["Si", 0.5, 0.5, 0.3712], ["Si", 0.6667, 0.8333, 0.3712], ["Si", 0.5, 1.0, 0.3712], ["Si", 0.6667, 0.3333, 0.3712], ["Si", 0.8333, 0.6667, 0.3712], ["Si", 0.8333, 0.1667, 0.3712], ["C", 0.1667, 0.6667, 0.3577], ["C", 0.3333, 0.0, 0.3577], ["C", 0.1667, 0.1667, 0.3577], ["C", 0.3333, 0.5, 0.3577], ["C", 0.5, 0.8333, 0.3577], ["C", 0.5, 0.3333, 0.3577], ["C", 0.6667, 0.6667, 0.3577], ["C", 0.8333, 0.0, 0.3577], ["C", 0.6667, 0.1667, 0.3577], ["C", 0.8333, 0.5, 0.3577], ["C", 0.0, 0.8333, 0.3577], ["C", 0.0, 0.3333, 0.3577], ["H", 0.1667, 0.6667, 0.3348], ["H", 0.3333, 0.0, 0.3348], ["H", 0.1667, 0.1667, 0.3348], ["H", 0.3333, 0.5, 0.3348], ["H", 0.5, 0.8333, 0.3348], ["H", 0.5, 0.3333, 0.3348], ["H", 0.6667, 0.6667, 0.3348], ["H", 0.8333, 0.0, 0.3348], ["H", 0.6667, 0.1667, 0.3348], ["H", 0.8333, 0.5, 0.3348], ["H", 0.0, 0.8333, 0.3348], ["H", 0.0, 0.3333, 0.3348], ["Si", 0.9978, 0.4927, 0.9991], ["Si", 0.1633, 0.8268, 0.9994], ["Si", 0.9964, 0.9989, 0.9992], ["Si", 0.1648, 0.3311, 0.0013], ["Si", 0.3301, 0.6611, 0.9993], ["Si", 0.3292, 0.1595, 0.999], ["Si", 0.4972, 0.4971, 0.9987], ["Si", 0.6648, 0.8338, 0.9991], ["Si", 0.4984, 0.0003, 0.9989], ["Si", 0.6639, 0.332, 1.0], ["Si", 0.835, 0.6635, 0.9996], ["Si", 0.8249, 0.1637, 0.0002], ["C", 0.1637, 0.6614, 0.013], ["C", 0.3297, 0.9949, 0.0128], ["C", 0.1652, 0.1636, 0.0132], ["C", 0.3333, 0.4979, 0.0136], ["C", 0.4965, 0.8316, 0.0126], ["C", 0.4957, 0.3303, 0.0126], ["C", 0.6658, 0.6641, 0.0121], ["C", 0.8305, 0.999, 0.0132], ["C", 0.6613, 0.1652, 0.014], ["C", 0.8328, 0.4969, 0.0131], ["C", 0.9989, 0.8318, 0.0129], ["C", 0.9965, 0.3283, 0.0137], ["Si", 0.1662, 0.6658, 0.0536], ["Si", 0.3328, 0.9991, 0.0536], ["Si", 0.1665, 0.1659, 0.0538], ["Si", 0.3339, 0.5, 0.0539], ["Si", 0.4993, 0.8333, 0.0534], ["Si", 0.499, 0.3329, 0.0535], ["Si", 0.6664, 0.6661, 0.0533], ["Si", 0.8329, 0.9999, 0.0537], ["Si", 0.6655, 0.1663, 0.054], ["Si", 0.8335, 0.4996, 0.0537], ["Si", 0.9998, 0.8331, 0.0536], ["Si", 0.9992, 0.3325, 0.054], ["C", 0.1667, 0.5, 0.0673], ["C", 0.3333, 0.8333, 0.0673], ["C", 0.1667, 1.0, 0.0673], ["C", 0.3333, 0.3333, 0.0673], ["C", 0.5, 0.6667, 0.0673], ["C", 0.5, 0.1667, 0.0673], ["C", 0.6667, 0.5, 0.0673], ["C", 0.8333, 0.8333, 0.0673], ["C", 0.6667, 1.0, 0.0673], ["C", 0.8333, 0.3333, 0.0673], ["C", 0.0, 0.6667, 0.0673], ["C", 0.0, 0.1667, 0.0673], ["Si", 0.1667, 0.5, 0.1079], ["Si", 0.3333, 0.8333, 0.1079], ["Si", 0.1667, 1.0, 0.1079], ["Si", 0.3333, 0.3333, 0.1079], ["Si", 0.5, 0.6667, 0.1079], ["Si", 0.5, 0.1667, 0.1079], ["Si", 0.6667, 0.5, 0.1079], ["Si", 0.8333, 0.8333, 0.1079], ["Si", 0.6667, 1.0, 0.1079], ["Si", 0.8333, 0.3333, 0.1079], ["Si", 0.0, 0.6667, 0.1079], ["Si", 0.0, 0.1667, 0.1079], ["C", 0.1667, 0.6667, 0.1214], ["C", 0.3333, 0.0, 0.1214], ["C", 0.1667, 0.1667, 0.1214], ["C", 0.3333, 0.5, 0.1214], ["C", 0.5, 0.8333, 0.1214], ["C", 0.5, 0.3333, 0.1214], ["C", 0.6667, 0.6667, 0.1214], ["C", 0.8333, 0.0, 0.1214], ["C", 0.6667, 0.1667, 0.1214], ["C", 0.8333, 0.5, 0.1214], ["C", 0.0, 0.8333, 0.1214], ["C", 0.0, 0.3333, 0.1214], ["Si", 0.1667, 0.6667, 0.1618], ["Si", 0.3333, 0.0, 0.1618], ["Si", 0.1667, 0.1667, 0.1618], ["Si", 0.3333, 0.5, 0.1618], ["Si", 0.5, 0.8333, 0.1618], ["Si", 0.5, 0.3333, 0.1618], ["Si", 0.6667, 0.6667, 0.1618], ["Si", 0.8333, 0.0, 0.1618], ["Si", 0.6667, 0.1667, 0.1618], ["Si", 0.8333, 0.5, 0.1618], ["Si", 0.0, 0.8333, 0.1618], ["Si", 0.0, 0.3333, 0.1618], ["C", 1.0, 0.5, 0.1752], ["C", 0.1667, 0.8333, 0.1752], ["C", 0.0, 0.0, 0.1752], ["C", 0.1667, 0.3333, 0.1752], ["C", 0.3333, 0.6667, 0.1752], ["C", 0.3333, 0.1667, 0.1752], ["C", 0.5, 0.5, 0.1752], ["C", 0.6667, 0.8333, 0.1752], ["C", 0.5, 1.0, 0.1752], ["C", 0.6667, 0.3333, 0.1752], ["C", 0.8333, 0.6667, 0.1752], ["C", 0.8333, 0.1667, 0.1752], ["Si", 1.0, 0.5, 0.2157], ["Si", 0.1667, 0.8333, 0.2157], ["Si", 0.0, 0.0, 0.2157], ["Si", 0.1667, 0.3333, 0.2157], ["Si", 0.3333, 0.6667, 0.2157], ["Si", 0.3333, 0.1667, 0.2157], ["Si", 0.5, 0.5, 0.2157], ["Si", 0.6667, 0.8333, 0.2157], ["Si", 0.5, 1.0, 0.2157], ["Si", 0.6667, 0.3333, 0.2157], ["Si", 0.8333, 0.6667, 0.2157], ["Si", 0.8333, 0.1667, 0.2157], ["C", 0.1667, 0.6667, 0.2292], ["C", 0.3333, 0.0, 0.2292], ["C", 0.1667, 0.1667, 0.2292], ["C", 0.3333, 0.5, 0.2292], ["C", 0.5, 0.8333, 0.2292], ["C", 0.5, 0.3333, 0.2292], ["C", 0.6667, 0.6667, 0.2292], ["C", 0.8333, 0.0, 0.2292], ["C", 0.6667, 0.1667, 0.2292], ["C", 0.8333, 0.5, 0.2292], ["C", 0.0, 0.8333, 0.2292], ["C", 0.0, 0.3333, 0.2292], ["H", 0.1667, 0.6667, 0.2521], ["H", 0.3333, 0.0, 0.2521], ["H", 0.1667, 0.1667, 0.2521], ["H", 0.3333, 0.5, 0.2521], ["H", 0.5, 0.8333, 0.2521], ["H", 0.5, 0.3333, 0.2521], ["H", 0.6667, 0.6667, 0.2521], ["H", 0.8333, 0.0, 0.2521], ["H", 0.6667, 0.1667, 0.2521], ["H", 0.8333, 0.5, 0.2521], ["H", 0.0, 0.8333, 0.2521], ["H", 0.0, 0.3333, 0.2521], ["O", 0.8422, 0.1726, 0.6225], ["O", 0.4548, 0.1446, 0.7321], ["O", 0.5968, 0.3818, 0.8515], ["O", 0.9861, 0.4856, 0.6233], ["O", 0.0609, 0.6836, 0.7901], ["O", 0.0101, 0.6009, 0.7334], ["Tm", 0.4931, 0.3108, 0.653], ["Sc", 0.33, 0.9544, 0.9354], ["O", 0.2623, 0.8348, 0.6744], ["O", 0.7827, 0.324, 0.678], ["O", 0.0134, 0.3102, 0.7158], ["O", 0.8445, 0.6583, 0.964], ["Sc", 0.2322, 0.9653, 0.8713], ["O", 0.3188, 0.3393, 0.6699], ["O", 0.0031, 0.4806, 0.9642], ["O", 0.5017, 0.6931, 0.6717], ["O", 0.6902, 0.3786, 0.9088], ["Sc", 0.6178, 0.3186, 0.8147], ["O", 0.9661, 0.1268, 0.777], ["Sc", 0.6237, 0.1587, 0.7003], ["Tm", 0.0601, 0.8166, 0.6521], ["O", 0.6833, 0.5216, 0.672], ["O", 0.9845, 0.6109, 0.6751], ["Sc", 0.8833, 0.1895, 0.7464], ["Tm", 0.9031, 0.1987, 0.815], ["Sc", 0.459, 0.9894, 0.7604], ["O", 0.7349, 0.2169, 0.8381], ["Tm", 0.2305, 0.3437, 0.7114], ["O", 0.6746, 0.8375, 0.6219], ["O", 0.3801, 0.9583, 0.8449], ["Sc", 0.8882, 0.4982, 0.7686], ["O", 0.4926, 0.4933, 0.9622], ["O", 0.4694, 0.3331, 0.7894], ["O", 0.6334, 0.9933, 0.6757], ["O", 0.1682, 0.334, 0.9661], ["O", 0.27, 0.1664, 0.8671], ["O", 0.1288, 0.8623, 0.9096], ["O", 0.7287, 0.4885, 0.7403], ["O", 0.3929, 0.3996, 0.9048], ["Tm", 0.9402, 0.8392, 0.9346], ["Tm", 0.5122, 0.7119, 0.9349], ["Sc", 0.1656, 0.67, 0.7025], ["O", 0.8036, 0.849, 0.6767], ["O", 0.6628, 0.3415, 0.9649], ["Tm", 0.987, 0.3466, 0.6691], ["O", 0.919, 0.8189, 0.7793], ["Sc", 0.9924, 0.9971, 0.7024], ["O", 0.6588, 0.8368, 0.9646], ["O", 0.843, 0.6715, 0.6238], ["O", 0.3306, 0.1808, 0.6212], ["O", 0.5622, 0.1302, 0.792], ["Sc", 0.4903, 0.2964, 0.885], ["Sc", 0.5671, 0.0026, 0.8222], ["O", 0.3248, 0.1496, 0.9635], ["Sc", 0.8033, 0.9131, 0.7742], ["Sc", 0.8218, 0.4819, 0.6462], ["O", 0.6427, 0.0427, 0.7342], ["Sc", 0.6667, 0.6813, 0.6514], ["O", 0.5026, 0.5103, 0.6236], ["O", 0.9894, 0.1488, 0.6702], ["O", 0.8785, 0.3193, 0.7782], ["O", 0.1506, 0.0186, 0.6716], ["O", 0.0229, 0.2805, 0.8542], ["Sc", 0.1559, 0.1664, 0.6442], ["O", 0.1717, 0.3496, 0.6229], ["Sc", 0.6751, 0.5125, 0.9379], ["O", 0.7627, 0.5244, 0.7991], ["Tm", 0.5846, 0.5277, 0.7643], ["O", 0.5007, 0.0172, 0.9636], ["Tm", 0.6437, 0.8532, 0.7118], ["O", 0.1603, 0.8159, 0.9639], ["O", 0.4471, 0.1107, 0.9079], ["O", 0.7892, 0.1798, 0.9094], ["Tm", 0.1548, 0.6369, 0.934], ["O", 0.1867, 0.1263, 0.7239], ["Sc", 0.2917, 0.2902, 0.9409], ["O", 0.9939, 0.9936, 0.622], ["O", 0.4612, 0.1296, 0.6762], ["O", 0.2013, 0.5167, 0.6821], ["O", 0.0866, 0.8416, 0.8399], ["O", 0.5054, 0.0016, 0.6207], ["Sc", 0.8472, 0.6017, 0.7078], ["O", 0.2762, 0.8469, 0.7301], ["Sc", 0.6458, 0.1906, 0.935], ["Tm", 0.8593, 0.3291, 0.8777], ["O", 0.7363, 0.9715, 0.8105], ["O", 0.254, 0.9848, 0.7767], ["O", 0.8056, 0.1693, 0.9657], ["O", 0.9915, 0.9985, 0.9645], ["O", 0.3682, 0.7947, 0.919], ["Sc", 0.1839, 0.2862, 0.8789], ["O", 0.415, 0.8491, 0.7936], ["O", 0.3886, 0.4053, 0.7414], ["O", 0.3449, 0.6807, 0.6225], ["O", 0.3252, 0.645, 0.9643], ["O", 0.9982, 0.8182, 0.714], ["Sc", 0.2918, 0.0152, 0.7024], ["O", 0.0526, 0.4533, 0.9059], ["O", 0.7151, 0.6982, 0.9193], ["O", 0.1872, 0.8404, 0.6191], ["O", 0.6561, 0.3405, 0.6212], ["Sc", 0.9236, 0.7191, 0.8139], ["Sc", 0.0908, 0.8176, 0.754], ["Sc", 0.3357, 0.5254, 0.6499], ["O", 0.8503, 0.989, 0.73], ["Sc", 0.3416, 0.2013, 0.7594], ["O", 0.6312, 0.7413, 0.7511], ["Tm", 0.9819, 0.2768, 0.9373], ["Sc", 0.4383, 0.8657, 0.6516], ["O", 0.1089, 0.1965, 0.9156], ["Sc", 0.2494, 0.8586, 0.8111], ["Sc", 0.7988, 0.0097, 0.6489]]}, "structure_after_r2scan": {"lattice_angstrom": [[9.228, 5.328, 0.0], [-9.228, 5.328, 0.0], [0.0, 0.0, 46.689]], "sites_fractional": [["Si", 0.0017, 0.4986, 0.5883], ["Si", 0.1751, 0.8367, 0.5858], ["Si", 0.9996, 0.9976, 0.5869], ["Si", 0.1678, 0.3385, 0.5879], ["Si", 0.3381, 0.673, 0.5881], ["Si", 0.3351, 0.1684, 0.5862], ["Si", 0.5028, 0.5018, 0.5879], ["Si", 0.669, 0.8344, 0.5868], ["Si", 0.505, 0.0056, 0.5857], ["Si", 0.667, 0.3343, 0.5862], ["Si", 0.8386, 0.668, 0.5876], ["Si", 0.8372, 0.1697, 0.5878], ["C", 0.1687, 0.6656, 0.5741], ["C", 0.3376, 0.0044, 0.5725], ["C", 0.1664, 0.1688, 0.5745], ["C", 0.3365, 0.5036, 0.5749], ["C", 0.5033, 0.8359, 0.5735], ["C", 0.5012, 0.3359, 0.5734], ["C", 0.6702, 0.6673, 0.5744], ["C", 0.8348, 0.0012, 0.5738], ["C", 0.6721, 0.171, 0.5733], ["C", 0.8363, 0.5014, 0.5741], ["C", 0.0035, 0.8337, 0.5738], ["C", 0.0024, 0.335, 0.5739], ["Si", 0.1668, 0.6657, 0.5334], ["Si", 0.3341, 0.001, 0.5326], ["Si", 0.1661, 0.1671, 0.5334], ["Si", 0.3337, 0.5006, 0.5336], ["Si", 0.5003, 0.8334, 0.5331], ["Si", 0.5001, 0.3339, 0.533], ["Si", 0.6672, 0.6664, 0.5334], ["Si", 0.8334, 0.0003, 0.5332], ["Si", 0.668, 0.1675, 0.533], ["Si", 0.8342, 0.5004, 0.5333], ["Si", 0.0002, 0.833, 0.5331], ["Si", 0.0003, 0.3336, 0.5333], ["C", 0.1667, 0.5, 0.5197], ["C", 0.3333, 0.8333, 0.5197], ["C", 0.1667, 1.0, 0.5197], ["C", 0.3333, 0.3333, 0.5197], ["C", 0.5, 0.6667, 0.5197], ["C", 0.5, 0.1667, 0.5197], ["C", 0.6667, 0.5, 0.5197], ["C", 0.8333, 0.8333, 0.5197], ["C", 0.6667, 1.0, 0.5197], ["C", 0.8333, 0.3333, 0.5197], ["C", 0.0, 0.6667, 0.5197], ["C", 0.0, 0.1667, 0.5197], ["Si", 0.1667, 0.5, 0.4791], ["Si", 0.3333, 0.8333, 0.4791], ["Si", 0.1667, 1.0, 0.4791], ["Si", 0.3333, 0.3333, 0.4791], ["Si", 0.5, 0.6667, 0.4791], ["Si", 0.5, 0.1667, 0.4791], ["Si", 0.6667, 0.5, 0.4791], ["Si", 0.8333, 0.8333, 0.4791], ["Si", 0.6667, 1.0, 0.4791], ["Si", 0.8333, 0.3333, 0.4791], ["Si", 0.0, 0.6667, 0.4791], ["Si", 0.0, 0.1667, 0.4791], ["C", 0.1667, 0.6667, 0.4656], ["C", 0.3333, 0.0, 0.4656], ["C", 0.1667, 0.1667, 0.4656], ["C", 0.3333, 0.5, 0.4656], ["C", 0.5, 0.8333, 0.4656], ["C", 0.5, 0.3333, 0.4656], ["C", 0.6667, 0.6667, 0.4656], ["C", 0.8333, 0.0, 0.4656], ["C", 0.6667, 0.1667, 0.4656], ["C", 0.8333, 0.5, 0.4656], ["C", 0.0, 0.8333, 0.4656], ["C", 0.0, 0.3333, 0.4656], ["Si", 0.1667, 0.6667, 0.4252], ["Si", 0.3333, 0.0, 0.4252], ["Si", 0.1667, 0.1667, 0.4252], ["Si", 0.3333, 0.5, 0.4252], ["Si", 0.5, 0.8333, 0.4252], ["Si", 0.5, 0.3333, 0.4252], ["Si", 0.6667, 0.6667, 0.4252], ["Si", 0.8333, 0.0, 0.4252], ["Si", 0.6667, 0.1667, 0.4252], ["Si", 0.8333, 0.5, 0.4252], ["Si", 0.0, 0.8333, 0.4252], ["Si", 0.0, 0.3333, 0.4252], ["C", 1.0, 0.5, 0.4118], ["C", 0.1667, 0.8333, 0.4118], ["C", 0.0, 0.0, 0.4118], ["C", 0.1667, 0.3333, 0.4118], ["C", 0.3333, 0.6667, 0.4118], ["C", 0.3333, 0.1667, 0.4118], ["C", 0.5, 0.5, 0.4118], ["C", 0.6667, 0.8333, 0.4118], ["C", 0.5, 1.0, 0.4118], ["C", 0.6667, 0.3333, 0.4118], ["C", 0.8333, 0.6667, 0.4118], ["C", 0.8333, 0.1667, 0.4118], ["Si", 1.0, 0.5, 0.3712], ["Si", 0.1667, 0.8333, 0.3712], ["Si", 0.0, 0.0, 0.3712], ["Si", 0.1667, 0.3333, 0.3712], ["Si", 0.3333, 0.6667, 0.3712], ["Si", 0.3333, 0.1667, 0.3712], ["Si", 0.5, 0.5, 0.3712], ["Si", 0.6667, 0.8333, 0.3712], ["Si", 0.5, 1.0, 0.3712], ["Si", 0.6667, 0.3333, 0.3712], ["Si", 0.8333, 0.6667, 0.3712], ["Si", 0.8333, 0.1667, 0.3712], ["C", 0.1667, 0.6667, 0.3577], ["C", 0.3333, 0.0, 0.3577], ["C", 0.1667, 0.1667, 0.3577], ["C", 0.3333, 0.5, 0.3577], ["C", 0.5, 0.8333, 0.3577], ["C", 0.5, 0.3333, 0.3577], ["C", 0.6667, 0.6667, 0.3577], ["C", 0.8333, 0.0, 0.3577], ["C", 0.6667, 0.1667, 0.3577], ["C", 0.8333, 0.5, 0.3577], ["C", 0.0, 0.8333, 0.3577], ["C", 0.0, 0.3333, 0.3577], ["H", 0.1667, 0.6667, 0.3348], ["H", 0.3333, 0.0, 0.3348], ["H", 0.1667, 0.1667, 0.3348], ["H", 0.3333, 0.5, 0.3348], ["H", 0.5, 0.8333, 0.3348], ["H", 0.5, 0.3333, 0.3348], ["H", 0.6667, 0.6667, 0.3348], ["H", 0.8333, 0.0, 0.3348], ["H", 0.6667, 0.1667, 0.3348], ["H", 0.8333, 0.5, 0.3348], ["H", 0.0, 0.8333, 0.3348], ["H", 0.0, 0.3333, 0.3348], ["Si", 0.9982, 0.4945, 0.999], ["Si", 0.1619, 0.8272, 0.0004], ["Si", 0.9958, 0.9989, 0.9994], ["Si", 0.1629, 0.3312, 0.001], ["Si", 0.3284, 0.6619, 0.9994], ["Si", 0.3285, 0.1604, 0.9996], ["Si", 0.4946, 0.497, 0.9991], ["Si", 0.664, 0.834, 0.9994], ["Si", 0.4981, 0.9998, 0.0], ["Si", 0.6632, 0.333, 0.0006], ["Si", 0.8335, 0.664, 0.9998], ["Si", 0.8259, 0.1652, 1.0], ["C", 0.1631, 0.6621, 0.0133], ["C", 0.3295, 0.9959, 0.0132], ["C", 0.1643, 0.1643, 0.0131], ["C", 0.3311, 0.498, 0.0134], ["C", 0.4961, 0.8313, 0.0128], ["C", 0.4947, 0.3308, 0.0128], ["C", 0.6643, 0.6642, 0.012], ["C", 0.83, 0.9996, 0.013], ["C", 0.6619, 0.166, 0.014], ["C", 0.8327, 0.498, 0.0131], ["C", 0.9973, 0.8319, 0.0132], ["C", 0.996, 0.3294, 0.0136], ["Si", 0.166, 0.6656, 0.0537], ["Si", 0.3327, 0.9993, 0.0538], ["Si", 0.1662, 0.1661, 0.0537], ["Si", 0.3333, 0.4998, 0.0538], ["Si", 0.4991, 0.833, 0.0535], ["Si", 0.4986, 0.3329, 0.0536], ["Si", 0.6661, 0.666, 0.0533], ["Si", 0.8328, 0.0001, 0.0535], ["Si", 0.6658, 0.1664, 0.054], ["Si", 0.8337, 0.4998, 0.0537], ["Si", 0.9994, 0.833, 0.0537], ["Si", 0.9991, 0.3326, 0.0538], ["C", 0.1667, 0.5, 0.0673], ["C", 0.3333, 0.8333, 0.0673], ["C", 0.1667, 1.0, 0.0673], ["C", 0.3333, 0.3333, 0.0673], ["C", 0.5, 0.6667, 0.0673], ["C", 0.5, 0.1667, 0.0673], ["C", 0.6667, 0.5, 0.0673], ["C", 0.8333, 0.8333, 0.0673], ["C", 0.6667, 1.0, 0.0673], ["C", 0.8333, 0.3333, 0.0673], ["C", 0.0, 0.6667, 0.0673], ["C", 0.0, 0.1667, 0.0673], ["Si", 0.1667, 0.5, 0.1079], ["Si", 0.3333, 0.8333, 0.1079], ["Si", 0.1667, 1.0, 0.1079], ["Si", 0.3333, 0.3333, 0.1079], ["Si", 0.5, 0.6667, 0.1079], ["Si", 0.5, 0.1667, 0.1079], ["Si", 0.6667, 0.5, 0.1079], ["Si", 0.8333, 0.8333, 0.1079], ["Si", 0.6667, 1.0, 0.1079], ["Si", 0.8333, 0.3333, 0.1079], ["Si", 0.0, 0.6667, 0.1079], ["Si", 0.0, 0.1667, 0.1079], ["C", 0.1667, 0.6667, 0.1214], ["C", 0.3333, 0.0, 0.1214], ["C", 0.1667, 0.1667, 0.1214], ["C", 0.3333, 0.5, 0.1214], ["C", 0.5, 0.8333, 0.1214], ["C", 0.5, 0.3333, 0.1214], ["C", 0.6667, 0.6667, 0.1214], ["C", 0.8333, 0.0, 0.1214], ["C", 0.6667, 0.1667, 0.1214], ["C", 0.8333, 0.5, 0.1214], ["C", 0.0, 0.8333, 0.1214], ["C", 0.0, 0.3333, 0.1214], ["Si", 0.1667, 0.6667, 0.1618], ["Si", 0.3333, 0.0, 0.1618], ["Si", 0.1667, 0.1667, 0.1618], ["Si", 0.3333, 0.5, 0.1618], ["Si", 0.5, 0.8333, 0.1618], ["Si", 0.5, 0.3333, 0.1618], ["Si", 0.6667, 0.6667, 0.1618], ["Si", 0.8333, 0.0, 0.1618], ["Si", 0.6667, 0.1667, 0.1618], ["Si", 0.8333, 0.5, 0.1618], ["Si", 0.0, 0.8333, 0.1618], ["Si", 0.0, 0.3333, 0.1618], ["C", 1.0, 0.5, 0.1752], ["C", 0.1667, 0.8333, 0.1752], ["C", 0.0, 0.0, 0.1752], ["C", 0.1667, 0.3333, 0.1752], ["C", 0.3333, 0.6667, 0.1752], ["C", 0.3333, 0.1667, 0.1752], ["C", 0.5, 0.5, 0.1752], ["C", 0.6667, 0.8333, 0.1752], ["C", 0.5, 1.0, 0.1752], ["C", 0.6667, 0.3333, 0.1752], ["C", 0.8333, 0.6667, 0.1752], ["C", 0.8333, 0.1667, 0.1752], ["Si", 1.0, 0.5, 0.2157], ["Si", 0.1667, 0.8333, 0.2157], ["Si", 0.0, 0.0, 0.2157], ["Si", 0.1667, 0.3333, 0.2157], ["Si", 0.3333, 0.6667, 0.2157], ["Si", 0.3333, 0.1667, 0.2157], ["Si", 0.5, 0.5, 0.2157], ["Si", 0.6667, 0.8333, 0.2157], ["Si", 0.5, 1.0, 0.2157], ["Si", 0.6667, 0.3333, 0.2157], ["Si", 0.8333, 0.6667, 0.2157], ["Si", 0.8333, 0.1667, 0.2157], ["C", 0.1667, 0.6667, 0.2292], ["C", 0.3333, 0.0, 0.2292], ["C", 0.1667, 0.1667, 0.2292], ["C", 0.3333, 0.5, 0.2292], ["C", 0.5, 0.8333, 0.2292], ["C", 0.5, 0.3333, 0.2292], ["C", 0.6667, 0.6667, 0.2292], ["C", 0.8333, 0.0, 0.2292], ["C", 0.6667, 0.1667, 0.2292], ["C", 0.8333, 0.5, 0.2292], ["C", 0.0, 0.8333, 0.2292], ["C", 0.0, 0.3333, 0.2292], ["H", 0.1667, 0.6667, 0.2521], ["H", 0.3333, 0.0, 0.2521], ["H", 0.1667, 0.1667, 0.2521], ["H", 0.3333, 0.5, 0.2521], ["H", 0.5, 0.8333, 0.2521], ["H", 0.5, 0.3333, 0.2521], ["H", 0.6667, 0.6667, 0.2521], ["H", 0.8333, 0.0, 0.2521], ["H", 0.6667, 0.1667, 0.2521], ["H", 0.8333, 0.5, 0.2521], ["H", 0.0, 0.8333, 0.2521], ["H", 0.0, 0.3333, 0.2521], ["O", 0.8472, 0.1703, 0.6229], ["O", 0.4644, 0.1396, 0.7318], ["O", 0.6371, 0.3577, 0.8551], ["O", 0.9903, 0.4838, 0.6236], ["O", 0.0768, 0.6791, 0.7902], ["O", 0.0171, 0.5997, 0.7335], ["Tm", 0.4961, 0.303, 0.653], ["Sc", 0.3261, 0.9616, 0.9387], ["O", 0.2561, 0.8315, 0.6748], ["O", 0.7924, 0.3114, 0.6766], ["O", 0.0273, 0.3011, 0.7162], ["O", 0.8395, 0.6604, 0.964], ["Sc", 0.2524, 0.9428, 0.8736], ["O", 0.3225, 0.3337, 0.67], ["O", 0.0057, 0.4858, 0.964], ["O", 0.5127, 0.6697, 0.6751], ["O", 0.683, 0.3747, 0.9108], ["Sc", 0.6385, 0.3051, 0.8149], ["O", 0.9793, 0.1212, 0.7755], ["Sc", 0.6318, 0.1464, 0.6987], ["Tm", 0.0567, 0.8163, 0.6517], ["O", 0.6871, 0.5118, 0.6728], ["O", 0.9839, 0.6106, 0.6758], ["Sc", 0.8916, 0.1835, 0.7458], ["Tm", 0.9239, 0.1941, 0.8146], ["Sc", 0.4702, 0.9824, 0.7598], ["O", 0.7513, 0.2027, 0.8374], ["Tm", 0.2464, 0.3476, 0.7123], ["O", 0.6755, 0.8309, 0.6223], ["O", 0.4006, 0.9455, 0.8452], ["Sc", 0.9013, 0.495, 0.7687], ["O", 0.4863, 0.4913, 0.9625], ["O", 0.4858, 0.3232, 0.7913], ["O", 0.6296, 0.9764, 0.6748], ["O", 0.1629, 0.332, 0.9657], ["O", 0.2834, 0.1408, 0.8675], ["O", 0.1239, 0.8506, 0.9112], ["O", 0.74, 0.4896, 0.7416], ["O", 0.3928, 0.3843, 0.9035], ["Tm", 0.9287, 0.8386, 0.9343], ["Tm", 0.5043, 0.7173, 0.9354], ["Sc", 0.167, 0.665, 0.702], ["O", 0.8159, 0.8419, 0.6763], ["O", 0.6592, 0.3418, 0.9656], ["Tm", 0.9987, 0.3423, 0.6644], ["O", 0.9341, 0.8127, 0.7806], ["Sc", 0.0034, 0.0018, 0.7028], ["O", 0.6584, 0.8363, 0.9647], ["O", 0.8456, 0.6667, 0.6239], ["O", 0.3334, 0.1782, 0.6213], ["O", 0.5784, 0.1206, 0.7915], ["Sc", 0.4914, 0.2814, 0.8856], ["Sc", 0.5856, 0.9917, 0.8215], ["O", 0.3231, 0.1496, 0.9637], ["Sc", 0.8193, 0.9075, 0.7735], ["Sc", 0.8253, 0.4765, 0.6471], ["O", 0.6499, 0.0345, 0.7329], ["Sc", 0.6729, 0.673, 0.6514], ["O", 0.5057, 0.5058, 0.624], ["O", 0.9904, 0.1412, 0.6698], ["O", 0.8897, 0.3149, 0.7779], ["O", 0.1576, 0.0196, 0.6719], ["O", 0.0671, 0.2748, 0.849], ["Sc", 0.1599, 0.1631, 0.6441], ["O", 0.1699, 0.3477, 0.624], ["Sc", 0.6658, 0.5114, 0.9389], ["O", 0.7797, 0.5164, 0.8012], ["Tm", 0.5965, 0.5231, 0.7669], ["O", 0.4998, 0.0143, 0.9646], ["Tm", 0.649, 0.8399, 0.7112], ["O", 0.1591, 0.8178, 0.9652], ["O", 0.4477, 0.1047, 0.9094], ["O", 0.7819, 0.1826, 0.9088], ["Tm", 0.1419, 0.6491, 0.9326], ["O", 0.1998, 0.127, 0.7243], ["Sc", 0.2862, 0.2879, 0.9408], ["O", 0.9956, 0.9885, 0.6224], ["O", 0.4653, 0.1153, 0.6751], ["O", 0.2068, 0.5152, 0.6818], ["O", 0.1049, 0.8202, 0.842], ["O", 0.5132, 0.0149, 0.6201], ["Sc", 0.8537, 0.6079, 0.7089], ["O", 0.2856, 0.8419, 0.7301], ["Sc", 0.6461, 0.1875, 0.9374], ["Tm", 0.8206, 0.3376, 0.8787], ["O", 0.753, 0.9604, 0.81], ["O", 0.2692, 0.9813, 0.7775], ["O", 0.8098, 0.1746, 0.9653], ["O", 0.9933, 0.9971, 0.9647], ["O", 0.3605, 0.7994, 0.9185], ["Sc", 0.1942, 0.2628, 0.8768], ["O", 0.4286, 0.8412, 0.7929], ["O", 0.3996, 0.4007, 0.7442], ["O", 0.3518, 0.6852, 0.6237], ["O", 0.3232, 0.651, 0.9643], ["O", 0.0086, 0.822, 0.7158], ["Sc", 0.2972, 0.0114, 0.7028], ["O", 0.022, 0.4642, 0.9046], ["O", 0.7048, 0.6943, 0.9191], ["O", 0.1952, 0.8433, 0.6199], ["O", 0.6603, 0.3403, 0.6213], ["Sc", 0.9419, 0.712, 0.815], ["Sc", 0.1037, 0.8144, 0.7547], ["Sc", 0.3463, 0.5273, 0.6505], ["O", 0.8552, 0.9814, 0.7297], ["Sc", 0.3549, 0.1968, 0.7602], ["O", 0.6439, 0.7344, 0.7513], ["Tm", 0.9812, 0.2901, 0.9353], ["Sc", 0.4298, 0.8809, 0.6501], ["O", 0.1068, 0.202, 0.9147], ["Sc", 0.2673, 0.8519, 0.8115], ["Sc", 0.8015, 0.002, 0.6484]]}, "definitions": "The barrier for holes is the channel's valence edge less the insulator's, and that for electrons is the insulator's conduction edge less the channel's. By our own rule, the glass's valence edge passes over one filled level for every 20 anions, which in oxides usually puts it 0.2 to 0.7 eV under the highest, and with nitrogen can put it further. Its conduction edge passes over up to as many empty levels that are spread over fewer than ten atoms.", "run_times": ["r²SCAN and HSE06 on the channel's crystal in our DFT code (8 atoms): 8 s on 16 vCPUs (Intel Xeon).", "melt, quench and vibrations of the glass with PET-MAD, 6 runs (100 atoms): 911 to 2,059 s each on 4 vCPUs (AMD EPYC, Intel Xeon).", "r²SCAN relaxation of the glass in our DFT code, 6 runs (100 atoms): 179 to 598 s each on 16 vCPUs (Intel Xeon).", "levels of the glass in our DFT code, once with HSE06 and twice with dielectric-dependent PBE0, 6 runs (100 atoms): 353 to 1,110 s each on 16 vCPUs (Intel Xeon).", "melt and quench of the insulator on the channel with PET-MAD, 10 runs (280 atoms): 1,234 to 3,355 s each on 16 vCPUs (AMD EPYC).", "r²SCAN relaxation of the stack in our DFT code, 10 runs (376 atoms): 330 to 681 s each on 16 vCPUs (Intel Xeon)."]}